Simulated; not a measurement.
{"property": "how strain changes a hop's barrier", "host": "rock-salt MgO", "formula": "MgO", "defect": "an interstitial Al", "symbol": "Al_i", "method": "Plane-wave PAW DFT, in a supercell of 160 sites with one k-point away from Γ, Gaussian smearing of 0.01 eV and no symmetry, at 0 K and without vibrations, dispersion or spin–orbit coupling. The starts are the lowest form and the highest saddle of the lowest path for long-range travel that a search with elastic bands had found in r²SCAN, without strain and with an older build. r²SCAN relaxed the atoms to 0.005 eV/Å without strain, and to 0.01 at each strain of the series. The saddle, to twice those forces, came from a minimum-mode search that tested its curvature and order once but not its ends, and was mostly followed by relaxations across that mode and our own Newton steps along it. HSE06 and PBEsol each moved the atoms again, without strain. Each method has its own lattice and elastic constants, and its cutoff's middle is 570 eV in r²SCAN, 510 eV in HSE06 and 510 eV in PBEsol. Each relaxed cell was searched for lower electronic states. A strained one starts from the unstrained structure and magnetic order, so another form may come lower under strain. Dipoles come from the stress less the perfect supercell's, averaged over the defect's own symmetry. Charged formation energies have Kumagai and Oba's correction, with r²SCAN's static permittivity and its slope in the strain. Their dipoles take the band edge's own slope, in place of the program's estimated offset. A barrier is a plain difference of energies.", "known_error": "This kind missed its check against measurements. The main methods missed five measured migration volumes, all small, by 93% of their mean size on average. Only one was in a host with a gap, germanium, where r²SCAN has the right sign but over twice the size. No saddle's anisotropy was checked. A migration volume can depend on the supercell's size, mostly in oxides and Ge. In r²SCAN a larger supercell changed 13 of 77 migration volumes by over 10% and 0.5 Å³, with a median of 19% among those. Ten of them were among the 32 in oxides, and two among the five in Ge.", "definitions": "Strain and stress are positive in tension. The conventional cell's a lies along x and its b in the plane of x and y, and tensors are listed as xx, yy, zz, yz, xz and xy. The elastic dipole is minus the formation energy's slope in the strain, with the atoms' chemical potentials fixed. The relaxation volume is that energy's slope in the pressure, where 1 Å³ is 6.24 meV/GPa. It's the crystal's change of volume at a fixed number of sites. An atom's listed neighbours are only its nearest, and may leave out bonds that are over about a tenth longer. A charged defect's values depend on where its electrons go, and have the Fermi level tied to the valence band's top unless they name the conduction band. Where a strain splits either edge, dipoles and slopes take its mean. The barrier is the saddle's energy over the lowest form's, which needn't lie beside it, and leaves out the defect's formation. The migration dipole is the saddle's less the mean over the lowest form's orientations, and a positive migration volume means that pressure raises the barrier. Under biaxial strain the crystal is a film on the named plane with a free face, and under uniaxial stress a bar along the named direction with free sides, both by linear elasticity. Slopes are for the printed orientation under each equivalent plane or direction. The series takes at each sign the one that lowers the energy most, as if the defect could turn, and does so for the form and the saddle separately, so it gives the easiest copy of this hop, which needn't be enough for long-range travel. The barrier's slopes hold only while a strain splits the lowest form's orientations by less than kT.", "notes": ["This charge needn't be the stable one at a given Fermi level."], "host_crystal": {"space_group": "Fm-3m", "a_b_c_Å": {"r²SCAN": [4.204, 4.204, 4.204], "HSE06": [4.202, 4.202, 4.202], "PBEsol": [4.215, 4.215, 4.215]}, "volume_per_atom_Å3": {"r²SCAN": 9.29, "HSE06": 9.27, "PBEsol": 9.36}, "bulk_modulus_GPa": {"r²SCAN": 167, "HSE06": 167, "PBEsol": 157}, "elastic_constants_in_r²SCAN_GPa": {"C11": 310, "C12": 95, "C44": 157}, "band_gap_eV": {"r²SCAN": 5.69, "HSE06": 6.55, "PBEsol": 4.62}, "gap_under_pressure_meV_per_GPa": {"r²SCAN": 61.2, "HSE06": 64.5, "PBEsol": 61.0}}, "lowest_form": {"charge": 1, "net_spin_μB": 0, "structure_in_r²SCAN": {"point_group_within_0.1_Å": "3m", "in_words": "One Al has 3 O at 1.80 Å, 1 Mg at 2.23 Å and 3 Mg at 2.52 to 2.53 Å, and lies 0.93 Å from a site of Mg, which in the perfect crystal has 6 neighbours at a mean 2.10 Å. One Mg lies between the sites, with 3 O at 1.89 Å, 1 Al at 2.23 Å, 1 O at 2.24 Å and 3 Mg at 2.35 Å. The host's other largest moves are Mg by 0.30 Å, Mg by 0.30 Å and Mg by 0.30 Å.", "nearest_atoms_Å": ["Mg 0.65 0.65 0.64", "Al -0.65 -0.65 -0.64", "O -2.37 -0.28 -0.28", "O -0.28 -0.28 -2.37", "O -0.28 -2.37 -0.28", "O -0.04 2.27 -0.05", "O -0.04 -0.04 2.26", "O 2.27 -0.04 -0.04", "O 1.94 1.94 1.94", "Mg 2.20 -0.20 2.20", "Mg 2.20 2.20 -0.20", "Mg -0.20 2.20 2.20", "Mg -0.11 -2.39 -2.39", "Mg -2.39 -0.11 -2.39", "Mg -2.39 -2.39 -0.11"]}, "Bader_charges_and_volumes_in_r²SCAN": "Al +1.20 e and 9.9 Å³; Mg +1.62 e and 4.2 Å³; the perfect host's Mg +1.74 e and 4.4 Å³; the perfect host's O -1.74 e and 14.1 Å³", "elastic_dipole_eV": {"r²SCAN": [30.4, 30.4, 30.4, 6.6, 6.6, 6.6], "HSE06": [30.1, 30.1, 30.1, 6.5, 6.5, 6.5], "PBEsol": [29.3, 29.3, 29.3, 5.7, 5.7, 5.7]}, "relaxation_volume_Å3": {"r²SCAN": 29.2, "HSE06": 28.9, "PBEsol": 29.9}, "relaxation_volume_with_the_Fermi_level_at_the_conduction_band_Å3": {"r²SCAN": 39.0, "HSE06": 39.3, "PBEsol": 39.6}}, "saddle": {"charge": 1, "net_spin_μB": 0, "structure_in_r²SCAN": {"point_group_within_0.1_Å": "m", "in_words": "One Al has 2 O at 1.75 Å, 1 O at 2.04 Å, 1 Mg at 2.18 Å and 1 Mg at 2.48 Å, and lies 0.85 Å from a site of Mg, which in the perfect crystal has 6 neighbours at a mean 2.10 Å. One Mg lies between the sites, with 2 O at 1.82 Å, 1 Al at 2.18 Å, 1 Mg at 2.20 Å, 1 O at 2.27 Å and 2 Mg at 2.55 Å. The host's other largest moves are Mg by 0.58 Å, O by 0.36 Å, O by 0.35 Å and Mg by 0.31 Å.", "nearest_atoms_Å": ["Mg -0.77 0.00 -0.77", "Al 0.77 0.00 0.77", "O 0.39 -0.14 2.47", "O 2.48 -0.14 0.39", "O 0.26 -0.20 -2.26", "O -2.27 -0.20 0.24", "O 0.30 1.93 0.30", "Mg -2.32 -0.28 -2.31", "O -1.84 1.69 -1.84", "Mg 2.52 -0.22 2.51", "Mg 0.29 1.94 -2.04", "Mg -2.04 1.94 0.28"]}, "Bader_charges_and_volumes_in_r²SCAN": "Al +1.25 e and 9.5 Å³; Mg +1.59 e and 4.6 Å³", "elastic_dipole_eV": {"r²SCAN": [38.8, 23.8, 38.8, 2.7, 7.6, 2.7], "HSE06": [38.5, 23.5, 38.5, 2.6, 7.4, 2.6], "PBEsol": [37.6, 21.9, 37.6, 2.0, 6.7, 2.0]}, "relaxation_volume_Å3": {"r²SCAN": 32.5, "HSE06": 32.2, "PBEsol": 32.9}, "relaxation_volume_with_the_Fermi_level_at_the_conduction_band_Å3": {"r²SCAN": 42.3, "HSE06": 42.5, "PBEsol": 42.7}}, "hop": {"largest_moves_between_its_ends": "Mg by (0.0, 1.5, 0.0) Å and Al by (0.0, -1.1, 0.0) Å", "barrier_eV": {"r²SCAN": 1.65, "HSE06": 1.61, "PBEsol": 1.47}, "migration_dipole_eV": {"r²SCAN": [8.4, -6.6, 8.4, 2.7, 7.6, 2.7], "HSE06": [8.4, -6.6, 8.4, 2.6, 7.4, 2.6], "PBEsol": [8.3, -7.4, 8.3, 2.0, 6.7, 2.0]}, "migration_volume_Å3": {"r²SCAN": 3.2, "HSE06": 3.2, "PBEsol": 3.1}, "slopes_of_the_barrier": {"meV_per_%_of_biaxial_strain": {"(0 0 1), (1 0 0)": {"r²SCAN": 34, "HSE06": 36, "PBEsol": 43}, "(0 1 0)": {"r²SCAN": -208, "HSE06": -210, "PBEsol": -212}}, "meV_per_%_of_strain_under_uniaxial_stress": {"[1 1 0], [0 1 1]": {"r²SCAN": -13, "HSE06": -10, "PBEsol": -1}, "[1 -1 0], [0 1 -1]": {"r²SCAN": 45, "HSE06": 44, "PBEsol": 42}, "[1 0 -1]": {"r²SCAN": -19, "HSE06": -22, "PBEsol": -28}, "[1 0 1]": {"r²SCAN": -178, "HSE06": -178, "PBEsol": -171}}}, "classical_rates_with_an_assumed_prefactor_of_1e13_per_s": {"at_400_°C": {"log10_of_hops_per_s": {"r²SCAN": 0.7, "HSE06": 1.0, "PBEsol": 2.0}, "factor_at_1_GPa_of_pressure": {"r²SCAN": 0.71, "HSE06": 0.71, "PBEsol": 0.72}, "range_of_the_methods_in_decades": 1.3}}}, "agreement_of_the_methods": "Each of the defect's volumes and slopes has 3 methods. Of the 11 that aren't close to zero, they agree on every sign, and their range is a median 4% of the largest size.", "series_in_r²SCAN": {"hydrostatic_pressure": {"volume_change_%": [-1.5, 0.0, 1.5], "pressure_GPa": [2.58, 0.0, -2.42], "lowest_form": {"mean_distance_from_Al_to_its_3_nearest_O_Å": [1.796, 1.8, 1.804]}, "saddle": {"mean_distance_from_Al_to_its_2_nearest_O_Å": [1.748, 1.753, 1.758]}, "barrier_eV": [1.698, 1.647, 1.597]}, "biaxial_strain_on_(0 0 1)_unless_another_is_named": {"strain_%": [-2.0, -1.0, 0.0, 1.0, 2.0], "stress_GPa": [-7.88, -3.7, 0.0, 3.26, 6.12], "volume_change_per_unit_strain": 1.39, "lowest_form": {"mean_distance_from_Al_to_its_3_nearest_O_Å": [1.791, 1.796, 1.8, 1.803, 1.806]}, "saddle": {"plane": ["(0 0 1)", "(0 0 1)", null, "(0 1 0)", "(0 1 0)"], "mean_distance_from_Al_to_its_2_nearest_O_Å": [1.763, 1.757, 1.753, 1.77, 1.786]}, "barrier_eV": [1.471, 1.589, 1.647, 1.449, 1.268]}, "uniaxial_stress_along_[1 1 0]_unless_another_is_named": {"strain_%": [-1.0, 0.0, 1.0], "stress_GPa": [-3.4, 0.0, 3.19], "volume_change_per_unit_strain": 0.66, "lowest_form": {"direction": ["[1 -1 0]", null, "[1 1 0]"], "mean_distance_from_Al_to_its_3_nearest_O_Å": [1.795, 1.8, 1.799]}, "saddle": {"direction": ["[1 -1 0]", null, "[1 0 1]"], "mean_distance_from_Al_to_its_2_nearest_O_Å": [1.753, 1.753, 1.756]}, "barrier_eV": [1.67, 1.647, 1.545]}}, "run_times": ["r²SCAN relaxation and search for lower states of the perfect supercell, in the DFT code (160 atoms): 104 s on 8 vCPUs (AMD EPYC).", "r²SCAN relaxation and search for lower states, in the DFT code (161 atoms): 348 s on 8 vCPUs (Intel Xeon).", "r²SCAN relaxations and searches for lower states under strain of the perfect supercell, in the DFT code, 6 runs (160 atoms): 143 to 324 s each on 8 vCPUs (AMD EPYC).", "r²SCAN relaxations and searches for lower states under strain, in the DFT code (161 atoms): 3,802 s on 8 vCPUs (AMD EPYC 9755).", "r²SCAN saddle search and search for lower states, in the DFT code (161 atoms): 843 s on 8 vCPUs (Intel Xeon).", "r²SCAN saddle searches and searches for lower states under strain, in the DFT code (161 atoms): 2,701 s on 8 vCPUs (AMD EPYC 9755).", "HSE06 relaxation and search for lower states of the perfect supercell, in the DFT code (160 atoms): 27 s on one H100.", "HSE06 relaxation and search for lower states, in the DFT code (161 atoms): 26 s on one H100.", "HSE06 saddle search and search for lower states, in the DFT code (161 atoms): 28 s on one H100.", "PBEsol relaxation and search for lower states of the perfect supercell, in the DFT code (160 atoms): 60 s on 8 vCPUs (AMD EPYC).", "PBEsol relaxation and search for lower states, in the DFT code (161 atoms): 158 s on 8 vCPUs (Intel Xeon).", "PBEsol saddle search and search for lower states, in the DFT code (161 atoms): 153 s on 8 vCPUs (AMD EPYC 9755)."]}